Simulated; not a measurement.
{"formula": "MnCoAs2", "space_group": "Pmc2_1", "property": "Bader charges", "method": {"name": "r²SCAN, with Bader's analysis of the density", "program": "our DFT code", "known_error": "In our tests on over 100 crystals, our DFT code's and VASP's mean charges of an element differed by 0.01 e in the median, and by about 0.3 e at most, in perchlorates, where our DFT code's match a calculation with all the electrons."}, "notes": ["Sites are numbered by element in the order of the structure's list, and are given only where an element's atoms differ by 0.05 e or more.", "A Bader charge is not an oxidation state: in a salt it's usually smaller, and in an alloy it also counts how the atoms share the space.", "Our own script averages the atoms' charges, and gives any maximum of the density on a bond between two like atoms of a non-metal or metalloid to those atoms.", "Electrons between the atoms, as in an electride, count as an atom's unless the density has a maximum there.", "The remaining notes are on the crystal's structure and ground state.", "r²SCAN puts the magnetic metals Cr, Fe and Co too low in energy beside many of their compounds, so one that has been made can seem unstable, most of all where that element is among its competing phases.", "r²SCAN can give a metal moments that are too large, or that the real one lacks, and can choose the wrong order."], "values": {"mean_charges_e": {"Mn": 0.77, "Co": 0.24, "As": -0.51}, "charges_of_unlike_sites_e": {"As1": -0.4, "As2": -0.61}, "mean_basin_volumes_Å3": {"Mn": 10.9, "Co": 10.9, "As": 18.5}}, "structure": {"cell": {"a": 3.57, "b": 6.181, "c": 5.337}, "sites": [["Mn", "2a", 0, 0.0363, 0], ["Co", "2b", 0.5, 0.4706, 0.0101], ["As", "2a", 0, 0.3471, 0.2889], ["As", "2b", 0.5, 0.1833, 0.7165]], "relaxed_in": "r²SCAN", "starting_structure": "a calculated one from the Open Quantum Materials Database"}, "ground_state": {"method": "r²SCAN", "program": "our DFT code", "energy_above_hull_meV_per_atom": 83, "magnetic_order": "antiferromagnetic"}, "run_times": {"this_property": ["Our DFT code, r²SCAN single point with Bader charges (16 atoms, 360 k-points, spin-polarised): 3.1 min on 16 vCPUs (AMD EPYC)."]}}